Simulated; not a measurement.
{"formula": "CaRhPdGa2", "space_group": "I-4m2", "property": "orbital make-up of the electronic states", "method": {"name": "r²SCAN, with Löwdin's projections of the states", "program": "our DFT code", "known_error": "In our tests on 61 crystals, our DFT code and VASP agreed within 0.05 eV on a centre and 1 point on a share nine times in ten, but another choice of orbitals often changes a share by 10 to 60% of itself, and typically moves a centre by 0.1 eV, or by 0.3 for an early metal's d and 0.7 for a metal's p."}, "notes": ["Our DFT code projects the states on free atoms' orbitals, made orthogonal by Löwdin's method, and our own script averages over energy, so counts and shares are approximate.", "A shell's centre is the mean energy of the middle 80% of its filled states, over all its element's atoms, and its marks are the means around their 10% and 90% points. Its count includes its share of the bonds, so a formally empty shell has one too.", "Energies are from the Fermi level, and states are counted down to −12 eV, or −17 for Ga 4s and Ga 4p. A shell may have gaps between its marks, so its centre is a mean and needn't be a level. Weight in a distant band can pull a mark far out, and the centre too.", "Densities of states are of both spins, and are converged to about 5%, except beside narrow peaks and in dips. Those at the Fermi level are averaged over about 0.1 eV, so beside a steep edge they take in its tail.", "The rest of the states lies in shells that aren't named, such as most elements' outer s, or in no orbital, as between the atoms. Most metals' empty p shells aren't projected on, so their neighbours' counts and shares take in part of that weight.", "The empty d shell of Ca is projected on for the shares, and not for the counts.", "The d shell of Ca is wide enough to take in part of the neighbours' states, so its weight at the Fermi level can be too high."], "values": {"filled_shells": {"Rh 4d": {"electrons_per_atom": 8.5, "centre_eV": -2.4, "lower_mark_eV": -4.4, "upper_mark_eV": -1.2}, "Pd 4d": {"electrons_per_atom": 9.3, "centre_eV": -3.56, "lower_mark_eV": -4.9, "upper_mark_eV": -2.0}, "Ga 4s": {"electrons_per_atom": 1.3, "centre_eV": -6.75, "lower_mark_eV": -8.5, "upper_mark_eV": -1.9}, "Ga 4p": {"electrons_per_atom": 2.4, "centre_eV": -2.89, "lower_mark_eV": -5.8, "upper_mark_eV": -0.5}}, "states_at_the_fermi_level_per_eV_per_atom": 0.37, "mean_states_per_eV_per_atom_in_ranges_from_the_fermi_level": {"−1.5 to 0 eV": 0.41, "−0.3 to 0 eV": 0.43, "0 to 0.3 eV": 0.37, "0 to 1.5 eV": 0.47}, "shares_at_the_fermi_level_percent": {"Ga 4p": 41, "Rh 4d": 21, "Ca 3d": 17, "Pd 4d": 7, "Ga 4s": 6, "the rest": 8}, "states_at_the_fermi_level_per_eV_per_atom_of_its_element": {"Ca 3d": 0.32, "Rh 4d": 0.39, "Pd 4d": 0.12, "Ga 4s": 0.058, "Ga 4p": 0.38}}, "structure": {"cell": {"a": 4.187, "c": 10.454}, "sites": [["Ca", "2a", 0, 0, 0], ["Rh", "2c", 0, 0.5, 0.25], ["Pd", "2d", 0, 0.5, 0.75], ["Ga", "4e", 0, 0, 0.3757]], "relaxed_in": "r²SCAN", "starting_structure": "a calculated one from the Alexandria database"}, "ground_state": {"method": "r²SCAN", "program": "our DFT code", "energy_above_hull_meV_per_atom": 8, "magnetic_order": "none"}, "notes_on_the_results": {"notes": ["Within 1.5 eV of the Fermi level the density of states, per eV and atom and averaged over about 0.1 eV, is highest (1.03) at the lower end of that range. Within 1.5 eV of the Fermi level it is lowest (0.23) at −0.90 eV."]}, "run_times": {"this_property": ["Our DFT code, r²SCAN single point with density of states, 2 runs (5 atoms, 9×9×9 k-mesh, 17×17×17 k-mesh for the density of states): 51 s each on 4 vCPUs (AMD EPYC).", "Of these, the runs added for the analysis of the shells (methods run: r²SCAN) used 3.4 vCPU-minutes.", "Of these, the runs added for the analysis of the Fermi level (methods run: r²SCAN) used 3.4 vCPU-minutes.", "A calculation may also rest on runs that weren't added for it."]}}